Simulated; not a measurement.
{"formula": "YGaAl", "space_group": "C2/m", "property": "optical response and colour of a metal", "method": {"name": "r²SCAN", "program": "dft", "known_error": "In our tests on 21 metals, its reflectance near 633 nm missed the measured one by 4 percentage points in the median, but by 19 to 28 in copper, TiN and AuAl₂, and in an earlier test by 38 in VN."}, "notes": ["The spectrum is that of independent particles, without local fields or spin–orbit coupling. The free electrons' damping isn't calculated, but taken as 0.1 eV. The transitions between bands are smeared by 0.1 eV, and their lifetimes, which would smooth peaks and dips, are left out.", "A reflectance is a flat surface's at normal incidence, and the colour is that of its mirror reflection in daylight. They and ε are means over polarisations. The film is free-standing and has that mean ε, and the sunlight is AM1.5G. The sphere is far smaller than the wavelength, and a value for a range is a mean over photon energy. The dip is the lowest clear local minimum from 390 to 750 nm, and its place is only rough.", "The lowest plasmon is taken as the first energy at which ε₁ rises through zero with an ε₂ under 2, or under 5 if that zero is sharp. The strongest peak of energy loss can lie far higher. Over 8 eV ε₁ often grazes zero, so the plasmon can be many eV wide, and another zero could have counted. Its energy hasn't been tested against measurement."], "caution": "The crystal's structure or ground state is in some doubt; see the notes after the results.", "structure": {"cell": {"a": 10.636, "b": 4.262, "c": 7.055, "beta": 129.62}, "sites": [["Y", "4i", 0.0604, 0, 0.314], ["Ga", "4i", 0.338, 0, 0.2924], ["Al", "4i", 0.3362, 0, 0.901]], "relaxed_in": "r²SCAN", "starting_structure": "a calculated one from the Alexandria database"}, "values": {"unscreened_plasma_energy_of_free_electrons_eV": 3.83, "least_unscreened_plasma_energy_over_polarisations_eV": 3.45, "polarisation_of_plasmon_and_onset": "in the direction in which the crystal conducts best", "lowest_plasmon_eV": 14.23, "interband_onset_eV": null, "reflectance_percent": {"450 nm": 54, "550 nm": 53, "633 nm": 48, "650 nm": 48}, "permittivity_at_633_nm": {"ε1": 6.2, "ε2": 19}, "dip_in_reflectance": {"wavelength_nm": 650, "reflectance_percent": 48}, "interband_ε2": {"0.5 eV": 51, "0.75 eV": 38, "1 eV": 28, "1.25 eV": 25, "1.5 eV": 24, "2 eV": 19, "3 eV": 18, "5 eV": 7.7}, "colour_CIELAB": {"L*": 78, "a*": -4, "b*": -1, "C*": 4}, "sunlight_absorbed_by_an_opaque_piece_percent": 44, "daylight_through_a_10_nm_film_percent": 20, "width_of_hyperbolic_range_eV": 0.0, "absorption_of_a_small_sphere_in_water_um2_per_um3": {"400 to 700 nm": 12, "700 to 1350 nm": 5.7}, "mean_interband_ε2_from_800_to_2500_nm": 31}, "ground_state": {"method": "r²SCAN", "program": "dft", "energy_above_hull_meV_per_atom": 34, "magnetic_order": "none"}, "notes_on_the_results": {"notes": ["The free electrons' plasma energy is 3.83 eV (4.4 along c, 3.5 perpendicular to the bc plane and 3.5 along b). The plasmon is given for light polarised in the direction in which the crystal conducts best. That polarisation's ε₁ first rises through zero at 1.31 eV, but with an ε₂ of 20 that is too damped to count as a plasmon. The lowest zero that is sharp, or has little loss, is the plasmon at 14.23 eV.", "Up to 8 eV, the mean ε₂ of the transitions between bands has a local peak of 23 at 2.3 eV. For light polarised in the direction in which the crystal conducts best, the ε₂ of the transitions between bands is already over 1 at 0.3 eV, the lowest energy that is looked at, so no onset is given. A clear window, in which it stays under 1 just above the plasmon, is looked for only where the plasmon lies under 5 eV.", "At 633 nm, by axis, ε is 4.9 + 24i at 63° from c, 6.8 + 18i along b and 7.1 + 15i at 24° from a. Depending on the polarisation, the reflectance runs from 43 to 54%, a contrast of 11 points.", "The absorption of a small sphere of it in water has no strong, clear peak between 0.5 and 5 eV, but rises to 69 μm² per μm³ by 5 eV. The sphere's plasmon needs ε₁ near −3.5 and a small ε₂.", "From 2.19 eV to 3.14 eV, ε₁ is negative for one polarisation and positive for another, and that is the widest of several such stretches. But to count as hyperbolic it has to be larger in size than ε₂ in both, and no such range is 0.05 eV wide. Within that stretch it comes nearest at 2.44 eV, where ε is −6.7 + 23i nearly perpendicular to the bc plane and 5.7 + 20i at 9° from c.", "The remaining notes are on the crystal's structure and ground state.", "Another structure of this formula, one built by analogy with a form of TmGaAl, in space group P-6m2, lies 15 meV per atom below the crystal."]}, "run_times": {"this_property": ["r²SCAN single point with independent-particle optics (6 atoms, 480 k-points, 240-point k-mesh for the optics, 74 bands, k·p interpolation between the k-points): 64 s on 4 vCPUs (AMD EPYC)."]}}